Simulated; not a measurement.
{"formula": "ZnC8O4F4·4H2O", "space_group": "P-1", "property": "Bader charges", "method": {"name": "r²SCAN+rVV10, with Bader's analysis of the density", "program": "our DFT code", "known_error": "In our tests on over 100 crystals, our DFT code's and VASP's mean charges of an element differed by 0.01 e in the median, and by about 0.3 e at most, in perchlorates, where our DFT code's match a calculation with all the electrons."}, "notes": ["Sites are numbered by element in the order of the structure's list, and are given only where an element's atoms differ by 0.05 e or more.", "A Bader charge is not an oxidation state: in a salt it's usually smaller, and in an alloy it also counts how the atoms share the space.", "Our own script averages the atoms' charges, and gives any maximum of the density on a bond between two like atoms of a non-metal or metalloid to those atoms.", "The remaining notes are on the crystal's structure and ground state.", "The gap in r²SCAN+rVV10 is typically 20 to 30% too narrow, by our tests."], "values": {"mean_charges_e": {"Zn": 1.44, "H": 0.63, "C": 0.77, "O": -1.25, "F": -0.68}, "charges_of_unlike_sites_e": {"C1": 1.79, "C2": 0.07, "C3": 0.63, "C4": 0.58}, "mean_basin_volumes_Å3": {"Zn": 8.8, "H": 1.7, "C": 7.6, "O": 15.7, "F": 13.7}}, "structure": {"cell": {"a": 5.04, "b": 6.481, "c": 8.954, "alpha": 73.26, "beta": 91.04, "gamma": 74.15}, "sites": [["Zn", "1a", 0, 0, 0], ["H", "2i", 0.1604, 0.1773, 0.209], ["H", "2i", 0.1853, 0.5916, 0.0847], ["H", "2i", 0.3138, 0.6596, 0.9277], ["H", "2i", 0.4225, -0.0049, 0.1815], ["C", "2i", 0.1843, 0.3673, 0.7638], ["C", "2i", 0.3421, 0.438, 0.6265], ["C", "2i", 0.3838, 0.3272, 0.513], ["C", "2i", 0.4593, 0.6134, 0.6087], ["O", "2i", 0.0204, 0.5201, 0.8052], ["O", "2i", 0.2283, 0.1586, 0.8269], ["O", "2i", 0.2207, 0.0366, 0.1837], ["O", "2i", 0.2927, 0.6925, 0.0263], ["F", "2i", 0.2669, 0.165, 0.5168], ["F", "2i", 0.4297, 0.7276, 0.7135]], "relaxed_in": "r²SCAN+rVV10", "starting_structure": "a measured one from the Crystallography Open Database"}, "ground_state": {"method": "r²SCAN+rVV10", "program": "our DFT code", "energy_above_hull_meV_per_atom": 202, "magnetic_order": "none"}, "notes_on_the_results": {"notes": ["The remaining notes are on the crystal's structure and ground state.", "Its volume ends 8% smaller than in the measured structure from which it began. The calculation leaves out thermal and zero-point expansion."]}, "run_times": {"this_property": ["Our DFT code, r²SCAN+rVV10 single point with Bader charges (29 atoms, 160 k-points): 20 s on 16 vCPUs (AMD EPYC)."]}}